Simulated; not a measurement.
{"formula": "AgCoS2", "space_group": "R-3m", "property": "spin–orbit splittings at the band edges", "method": {"name": "r²SCAN with spin–orbit coupling", "program": "dft", "known_error": "In our tests on 11 semiconductors with no atom heavier than tellurium, r²SCAN's split-off energies were typically 5% under the measured ones (in Carrier and Wei, arXiv:cond-mat/0403409), while its gaps are usually too narrow, and its spin splittings have had only one test against measurement (Sakano et al., arXiv:1205.3005)."}, "notes": ["The bands, and so the gap, were made self-consistent with spin–orbit coupling, with no atom moved.", "The crystal has an inversion, which with time reversal keeps every level twofold, so no band's spins are split.", "Coordinates of k are in the reciprocal axes of the conventional cell.", "The remaining notes are on the crystal's structure and ground state.", "r²SCAN puts Cu's and Ag's filled d levels too high, so such a compound's gap is typically 0.6 to 1.1 eV too narrow, and can close."], "values": {"r²SCAN_gap_without_the_coupling_eV": 0.63, "r²SCAN_gap_with_the_coupling_eV": 0.58, "valence_top_at": "zone-boundary point k = (0, 0, 1.5)", "conduction_bottom_at": "near k = (0, 0.31, 0.92)", "valence_spin_splitting_meV": 0, "valence_spin_splitting_coefficient_α_eV_Å": 0, "conduction_spin_splitting_meV": 0, "conduction_spin_splitting_coefficient_α_eV_Å": 0}, "structure": {"cell": {"a": 3.349, "c": 21.201}, "sites": [["Ag", "3a", 0, 0, 0], ["Co", "3b", 0, 0, 0.5], ["S", "6c", 0, 0, 0.1125]], "relaxed_in": "r²SCAN", "starting_structure": "a calculated one from the Open Quantum Materials Database"}, "ground_state": {"method": "r²SCAN", "program": "dft", "energy_above_hull_meV_per_atom": 0, "magnetic_order": "none"}, "notes_on_the_results": {"notes": ["Without the coupling, neither edge is a threefold level that lies clear of the other bands, so no split-off energy is given."]}, "run_times": {"this_property": ["r²SCAN+SOC single point with band energies (4 atoms, 256 k-points, with a search for the band edges over many further k-points): 9 s on 4 vCPUs (AMD EPYC)."]}}